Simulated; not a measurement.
{"formula": "NiP2", "space_group": "C2/c", "property": "relaxed structure and ground state", "method": {"name": "rVV10", "program": "VASP 6.6.1", "in_general": "The crystal is relaxed with density functional theory in VASP, a plane-wave PAW code, using rVV10, a nonlocal van der Waals functional, with spin. DFT starts from a learned potential's guess (PET-MAD or PET-OMat) where that lies near the starting structure, and from the starting structure too where the guess goes far. A few collinear magnetic orders are tried wherever a moment survives, and the relaxation keeps the starting symmetry unless such an order lowers it. All this is at 0 K, for perfectly ordered crystals, without zero-point energy, spin–orbit coupling or a Hubbard U. VASP gives the energies, forces and stresses, and our own optimiser moves the atoms and the cell, with the stress corrected for the finite cutoff."}, "values": {"volume_Å3_per_atom": 15.37, "density_g_per_cm3": 4.34, "formation_energy_eV_per_atom": -0.343, "band_gap_eV": 0.43, "least_direct_gap_eV": 0.48, "magnetic_order": "none"}, "structure": {"cell": {"a": 6.597, "b": 5.652, "c": 5.675, "beta": 119.32}, "sites": [["Ni", "4c", 0.25, 0.25, 0], ["P", "8f", 0.1942, 0.1157, 0.3328]], "relaxed_in": "rVV10", "starting_structure": "a measured one from the Crystallography Open Database", "before_relaxation": {"space_group": "C2/c", "cell": {"a": 6.352, "b": 5.604, "c": 5.621, "beta": 119.62}, "sites": [["Ni", "4c", 0.25, 0.25, 0], ["P", "8f", 0.1995, 0.1153, 0.3361]]}}, "measured": ["Measured at an unlisted temperature: a = 6.352 Å, b = 5.604 Å, c = 5.621 Å and β = 119.62° (Kristallografiya 45, 974, 2000; COD 1526196). The relaxed volume is 6.1% larger. In the measured cell, the relaxed fractional coordinates put every atom within 0.03 Å of its measured place."], "notes_on_the_results": {"notes": ["Relaxed NiP₂: space group C2/c, 6 atoms in the primitive cell, 15.37 Å³ per atom, 4.34 g/cm³", "Neighbours: Ni has 4 P at 2.23 Å [NiP₄ square]. P has 2 Ni at 2.23 Å and 2 P at 2.25 and 2.26 Å. The shortest Ni–Ni distance is 3.12 Å.", "Formation energy: −0.343 eV per atom, from ferromagnetic fcc Ni (space group Fm-3m) and black P (space group Cmce; measured enthalpies start from red P or else from white P, which lies higher).", "Magnetism: no moments survive from a start with parallel spins.", "Band gap (rVV10): 0.43 eV, indirect, from a point near k = (0.46, 0.22, −0.44) to a point near k = (0.5, 0, −0.62). The least direct gap is 0.48 eV, at a point near k = (0.51, 0, −0.61). Here k is in the reciprocal axes of the conventional cell."]}, "run_times": {"this_calculation": ["VASP, rVV10 single point, 3 runs (6 atoms): from 27 s (60 k-points, spin-polarised, light settings) to 91 s (256 k-points) on 16 vCPUs (AMD EPYC), summing to 2.9 min.", "The learned potential PET-OMat, finite-difference Hessian to precondition DFT's relaxation, 2 runs (6 atoms): 5 to 6 s each on 4 vCPUs (AMD EPYC).", "VASP, rVV10 relaxation, 2 runs (6 atoms): 93 s (96 k-points, 3 steps) and 2.0 min (216 k-points, 4 steps) on 16 vCPUs (AMD EPYC).", "VASP, rVV10 single point with band energies (6 atoms, 216 k-points, bands at 378 k-points): 91 s on 16 vCPUs (Intel Xeon).", "Together these used 2.1 vCPU-hours."]}}